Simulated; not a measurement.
{"formula": "Al", "space_group": "R-3m", "property": "Bader charges", "method": {"name": "r²SCAN, with Bader's analysis of the density", "program": "our DFT code", "known_error": "In our tests on over 100 crystals, our DFT code's and VASP's mean charges of an element differed by 0.01 e in the median, and by about 0.3 e at most, in perchlorates, where our DFT code's match a calculation with all the electrons."}, "notes": ["Sites are numbered by element in the order of the structure's list, and are given only where an element's atoms differ by 0.05 e or more.", "A Bader charge is not an oxidation state: in a salt it's usually smaller, and in an alloy it also counts how the atoms share the space.", "Our own script averages the atoms' charges, and gives any maximum of the density on a bond between two like atoms of a non-metal or metalloid to those atoms.", "Electrons between the atoms, as in an electride, count as an atom's unless the density has a maximum there."], "caution": "The crystal's structure or ground state is in some doubt; see the notes after the results.", "values": {"mean_charges_e": {"Al": 0.0}, "charges_of_unlike_sites_e": {"Al1": 0.04, "Al2": -0.02}, "mean_basin_volumes_Å3": {"Al": 16.0}}, "structure": {"cell": {"a": 2.821, "c": 20.916}, "sites": [["Al", "3a", 0, 0, 0], ["Al", "6c", 0, 0, 0.2225]], "relaxed_in": "r²SCAN", "starting_structure": "a calculated one from the Open Quantum Materials Database"}, "ground_state": {"method": "r²SCAN", "program": "our DFT code", "energy_above_hull_meV_per_atom": 24, "magnetic_order": "none"}, "notes_on_the_results": {"notes": ["The remaining notes are on the crystal's structure and ground state.", "Another structure of this formula, a measured one (COD 9012002) in space group Fm-3m, lies 23 meV per atom below the crystal."]}, "run_times": {"this_property": ["Our DFT code, r²SCAN single point with Bader charges (3 atoms, 5,488 k-points): 7 s on 4 vCPUs (AMD EPYC)."]}}